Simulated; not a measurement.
{"material": "amorphous Hf₆₆Sc₂₀Zr₁₄ oxide", "family": "amorphous high-κ oxides", "design": {"base": "Hf", "second": "Sc", "second_percent": 20, "third": "Zr", "third_percent": 14, "fourth": null, "fourth_percent": 0, "nitrogen": 0}, "nominal_atomic_percent": {"Hf": 22.76, "O": 65.52, "Sc": 6.9, "Zr": 4.83}, "method": "The learned potential PET-MAD-S 1.6 cooled 6 melts of about 100 atoms (starting temperature 4200 to 4500 K) at 93 to 300 K/ps, with its pressure corrected to DFT's, to 45% of their starting temperature, and then to 300 K in a few ps. r²SCAN+rVV10 then relaxed each glass's atoms and volume at 0 K. Springs kept the hot anions from pairing. So fast a quench leaves more disorder than a real glass has, and the composition may really crystallise or unmix. VASP then calculated the cells in r²SCAN+rVV10 at one k-point, without spin. A cell counts as relaxed if no force is over 0.15 eV/Å. A learned potential proposes how the ions follow a strain or a field, and directions in which it slides are pinned. That can leave one cell's modulus a fifth too high. The moduli are Voigt's averages, an upper bound. Neighbours are counted within 1.32 times the cation's usual distance to its three nearest anions, and their means are over the cations. The mean bond length averages each kind of bond's median. The formation energy is from the elements' crystals and molecules, whose runs had their own cutoff and k-meshes, with no correction. The electrons' responses are plain r²SCAN's. The spectrum is of independent electrons on a finer mesh, with the empty bands raised by HSE06's shift. Tauc's line is fitted where α is 30,000 to 200,000 per cm, and no gap is given where it ends well below the cells' lowest transitions. The index is at 633 nm, from ε∞ in a finite field, with that spectrum's dispersion.", "check_against_measurements": {"summary": "Against measurements on dense films and bulk glasses of oxides and oxynitrides, this method's mean error, and its root-mean-square error in a change, were: density 1% low and 5% (45 cases); Young's modulus 18% low and 21% (29 cases); index 1% high and 3% (34 cases); dielectric constant κ 3% low and 37% (76 cases); Tauc gap 13% low and 23% (31 cases, and 1 with no value). Over amorphous materials of all sorts, they were 1% high and 2% for 50 bond lengths, and 1% high and 13% for 53 coordination numbers. No formation energy or thermal conductivity was compared.", "properties": {"density": {"bar": "met", "least_change_taken_as_resolved": "12%"}, "Young's modulus": {"bar": "missed, with an error in a change of 21% (23% among films), against a bar of 11% and 64% for predicting no change", "least_change_taken_as_resolved": "26%"}, "refractive index": {"bar": "missed, with an error in a change of 4.1% among films, against a bar of 3.5% and 19% for predicting no change", "least_change_taken_as_resolved": "7%"}, "dielectric constant κ": {"bar": "missed, with an error in a change of 37% (45% among films), against a bar of 15% and 90% for predicting no change", "least_change_taken_as_resolved": "57%"}, "Tauc gap": {"bar": "missed, with an error in a change of 23%, against a bar of 9% and 39% for predicting no change", "least_change_taken_as_resolved": "26%"}, "mean bond length": {"bar": "missed, with an error in a change of 2.7% among films, against a bar of 2% and 22% for predicting no change", "least_change_taken_as_resolved": "4%"}, "mean coordination number": {"bar": "missed, with an error in a change of 13% (15% among films), against a bar of 10% and 69% for predicting no change", "least_change_taken_as_resolved": "17%"}}}, "density_g_per_cm3": {"mean": 7.887, "standard_error": 0.104, "cells": 6}, "youngs_modulus_gpa": {"mean": 143.334, "standard_error": 8.546, "cells": 6}, "refractive_index": {"mean": 2.099, "standard_error": 0.019, "cells": 4}, "static_dielectric_constant": {"mean": 19.018, "standard_error": 0.818, "cells": 4}, "tauc_gap_ev": {"mean": 5.438, "standard_error": 0.071, "cells": 4}, "mean_coordination": {"mean": 6.288, "standard_error": 0.085, "cells": 6}, "mean_bond_length_angstrom": {"mean": 2.106, "standard_error": 0.004, "cells": 6}, "formation_energy_ev_per_atom": {"mean": -3.737, "standard_error": 0.006, "cells": 6}, "reuss_lower_bound_on_youngs_modulus_gpa": 125.63, "neighbours": {"Hf": {"O": {"number": 6.365, "median_distance_angstrom": 2.104}}, "O": {"Hf": {"number": 2.208, "median_distance_angstrom": 2.104}, "Sc": {"number": 0.638, "median_distance_angstrom": 2.108}, "Zr": {"number": 0.466, "median_distance_angstrom": 2.117}}, "Sc": {"O": {"number": 6.0, "median_distance_angstrom": 2.108}}, "Zr": {"O": {"number": 6.345, "median_distance_angstrom": 2.117}}}, "spectrum": {"note": "Near and below the gap it includes the defect states that so fast a quench leaves.", "photon_energy_ev": [4.4, 4.9, 5.4, 5.9, 6.4, 6.9, 7.4, 7.9, 8.4], "epsilon_2": [0.0, 0.0, 0.026, 0.357, 1.396, 2.984, 4.464, 5.364, 5.608]}, "notes_on_the_results": {"remarks": ["2 of the 6 melts showed Bragg peaks at first, and ended amorphous only when cooled again, faster.", "HSE06's highest filled and lowest empty levels at Γ, which may be a defect's, lie 5.12, 5.24, 5.29, 5.45 eV apart in the cells. It puts the six levels on each side of the gap 1.16 eV further apart, on average, than r²SCAN does.", "Tauc's line is fitted to the cells' mean r²SCAN spectrum of independent electrons, raised by that much, where α is 30,000 to 200,000 cm⁻¹. α first reaches 10,000 cm⁻¹ at 5.65 eV and 100,000 cm⁻¹ at 6.20 eV.", "The cells' own indices are 2.146, 2.111, 2.067, 2.072, and those cells' mean density is 7.871 g/cm³."]}, "run_times": ["melt and quench on the learned potential PET-MAD-S 1.6 (with VASP's single points, to correct its pressure), 6 runs (96 to 104 atoms): 5,856 to 10,837 s each on 4 vCPUs (AMD EPYC).", "r²SCAN+rVV10 relaxation in VASP, 6 runs (96 to 104 atoms): 298 to 1,497 s each on 16 vCPUs (AMD EPYC, Intel Xeon).", "r²SCAN response to a field in VASP, 4 runs (99 to 104 atoms): 1,790 to 3,824 s each on 16 vCPUs (AMD EPYC).", "r²SCAN+rVV10 force constants in VASP, 4 runs (99 to 104 atoms): 446 to 1,274 s each on 16 vCPUs (AMD EPYC).", "r²SCAN+rVV10 elastic constants in VASP, 6 runs (96 to 104 atoms): 558 to 1,457 s each on 16 vCPUs (AMD EPYC, Intel Xeon).", "HSE06 levels in VASP, 4 runs (99 to 104 atoms): 185 to 516 s each on 16 vCPUs (AMD EPYC, Intel Xeon).", "r²SCAN optical spectrum in VASP, 4 runs (99 to 104 atoms): 716 to 1,108 s each on 16 vCPUs (AMD EPYC, Intel Xeon)."]}